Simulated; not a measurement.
{"series": "Loss of SH from MH2(SH) as a radical, in the gas", "what_changes": "the central atom, M", "about": "These values are gathered from the members' own records, and the series may have further members that aren't given here. A pair of members is compared in the methods that have both. The methods disagree on it if two put it in opposite orders, each by more than any stated margin, and it's otherwise too close to tell if one is within that margin. Signs are counted likewise. A percentage is null where the mean size is within the margin. Agreement between methods doesn't show that they're right.", "quantities": [{"quantity": "the reaction's enthalpy at 298 K, in kJ/mol", "methods_and_checks": ["Single points, in Gaussian bases, on PBE0-D3(BJ) structures, with shared vibrational and spin–orbit terms. CCSD(T) is in a triple-zeta basis, with MP2's correction to quadruple zeta. A member may never have been made. The check that follows covers only the members that are marked as within it. On 36 measured main-group bond enthalpies (nearly all to H, halogens or alkyls, and none of them to Ga or In), ωB97M-V is off by a mean of 10 kJ/mol (3.1%), and passes the marks that were set beforehand."], "members": [{"member": "AlH2(SH)", "ωB97M-V": 412.2, "PBE0-D3(BJ)": 395.1, "r²SCAN-D4": 394.0, "ωB97M(2)": 407.8, "CCSD(T)": 402.2}, {"member": "GaH2(SH)", "ωB97M-V": 367.5, "PBE0-D3(BJ)": 365.3, "r²SCAN-D4": 363.6, "ωB97M(2)": 372.6, "CCSD(T)": 370.2}, {"member": "InH2(SH)", "ωB97M-V": 333.1, "PBE0-D3(BJ)": 327.9, "r²SCAN-D4": 323.7, "ωB97M(2)": 334.1, "CCSD(T)": 329.0}, {"member": "PH2(SH)", "ωB97M-V": 282.6, "PBE0-D3(BJ)": 278.5, "r²SCAN-D4": 268.6, "ωB97M(2)": 279.8, "CCSD(T)": 269.8}, {"member": "AsH2(SH)", "ωB97M-V": 251.4, "PBE0-D3(BJ)": 256.0, "r²SCAN-D4": 248.1, "ωB97M(2)": 255.8, "CCSD(T)": 247.0}, {"member": "SbH2(SH)", "ωB97M-V": 247.3, "PBE0-D3(BJ)": 251.2, "r²SCAN-D4": 243.9, "ωB97M(2)": 250.6, "CCSD(T)": 243.4}, {"member": "BiH2(SH)", "ωB97M-V": 223.1, "PBE0-D3(BJ)": 228.6, "r²SCAN-D4": 222.2, "ωB97M(2)": 225.6, "CCSD(T)": 220.7}], "agreement": {"margin": 4.0, "all methods": {"on_each_member's_sign": {"agree": 7, "disagree": 0}, "on_each_pair's_order": {"agree": 20, "disagree": 0, "too_close_to_tell": 1}}, "PBE0-D3(BJ) against ωB97M-V": {"on_each_member's_sign": {"agree": 7, "disagree": 0}, "on_each_pair's_order": {"agree": 21, "disagree": 0}, "mean_difference": -2.09, "mean_absolute_difference_as_percent_of_the_mean_size": 2.0, "mean_absolute_difference_in_changes_between_members_as_percent_of_their_mean_size": 10.7}, "r²SCAN-D4 against ωB97M-V": {"on_each_member's_sign": {"agree": 7, "disagree": 0}, "on_each_pair's_order": {"agree": 21, "disagree": 0}, "mean_difference": -7.59, "mean_absolute_difference_as_percent_of_the_mean_size": 2.5, "mean_absolute_difference_in_changes_between_members_as_percent_of_their_mean_size": 8.9}, "ωB97M(2) against ωB97M-V": {"on_each_member's_sign": {"agree": 7, "disagree": 0}, "on_each_pair's_order": {"agree": 21, "disagree": 0}, "mean_difference": 1.3, "mean_absolute_difference_as_percent_of_the_mean_size": 1.1, "mean_absolute_difference_in_changes_between_members_as_percent_of_their_mean_size": 5.1}, "CCSD(T) against ωB97M-V": {"on_each_member's_sign": {"agree": 7, "disagree": 0}, "on_each_pair's_order": {"agree": 20, "disagree": 0, "too_close_to_tell": 1}, "mean_difference": -4.99, "mean_absolute_difference_as_percent_of_the_mean_size": 1.9, "mean_absolute_difference_in_changes_between_members_as_percent_of_their_mean_size": 7.0}}}, {"quantity": "the length of the bond that breaks, in Å", "methods_and_checks": ["Relaxed in PBE0-D3(BJ), in the DFT code. On 33 measured gas-phase bond lengths, PBE0-D3(BJ) is off by a mean of 0.009 Å (0.5%), and passes the marks that were set beforehand."], "members": [{"member": "AlH2(SH)", "PBE0-D3(BJ)": 2.181}, {"member": "GaH2(SH)", "PBE0-D3(BJ)": 2.19}, {"member": "InH2(SH)", "PBE0-D3(BJ)": 2.391}, {"member": "PH2(SH)", "PBE0-D3(BJ)": 2.118}, {"member": "AsH2(SH)", "PBE0-D3(BJ)": 2.244}, {"member": "SbH2(SH)", "PBE0-D3(BJ)": 2.426}, {"member": "BiH2(SH)", "PBE0-D3(BJ)": 2.521}]}]}